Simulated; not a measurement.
{"formula": "Sr2GaSbO6", "space_group": "P2_1/c", "property": "effective masses", "method": {"name": "r²SCAN without spin–orbit coupling or phonons, as the bare bands' conductivity masses, averaged over each edge's carriers at 300 K", "program": "The DFT code and BoltzTraP2 26.3.1", "known_error": "In our tests against HSE06 with spin–orbit coupling, r²SCAN's mean masses were 8% off for the electrons of 12 semiconductors and 13% off for the holes of nine, which were mostly too light."}, "notes": ["A carrier's mass is the harmonic mean over directions.", "The distance to the next band is the least at one k-point, among the states within 0.1 eV of the edge.", "The remaining notes are on the crystal's structure and ground state.", "The gap in r²SCAN is typically 20 to 30% too narrow, by our tests."], "values": {"electron_mass_mₑ": 0.32, "electron_masses_by_direction_mₑ": {"along b": 0.29, "at 6° from the normal to the ab plane": 0.33, "at 6° from a": 0.34}, "electron_density_of_states_mass_mₑ": 0.32, "effective_density_of_conduction_states_at_300_K_per_cm3": 4.4e+18, "conduction_bottom_at": "Γ", "distance_to_the_next_conduction_band_eV": 3.28, "hole_mass_mₑ": 1.6, "hole_masses_by_direction_mₑ": {"along b": 1.2, "along a": 1.5, "normal to the ab plane": 3.4}, "hole_density_of_states_mass_mₑ": 4.6, "effective_density_of_valence_states_at_300_K_per_cm3": 2.5e+20, "valence_top_at": "Γ", "distance_to_the_next_valence_band_eV": 0.0}, "structure": {"cell": {"a": 5.594, "b": 5.562, "c": 9.635, "beta": 125.5}, "sites": [["Sr", "4e", 0.2478, 0.0054, 0.7497], ["Ga", "2a", 0, 0, 0], ["Sb", "2d", 0.5, 0, 0.5], ["O", "4e", 0.2175, 0.241, 0.4755], ["O", "4e", 0.235, 0.7415, 0.4755], ["O", "4e", 0.2971, 0.0016, 0.2501]], "relaxed_in": "r²SCAN", "starting_structure": "a calculated one from the Alexandria database"}, "ground_state": {"method": "r²SCAN", "program": "dft", "energy_above_hull_meV_per_atom": 0, "magnetic_order": "none"}, "run_times": {"this_property": ["r²SCAN single point with band energies, 6 runs (20 atoms, 36 k-points): from 10 s (bands at 67 k-points) to 21 s (bands at 320 k-points) on 16 vCPUs (AMD EPYC), summing to 95 s.", "BoltzTraP2, band interpolation and Boltzmann transport (20 atoms, 5 bands, 734 irreducible k-points): 30 s on 4 vCPUs (AMD EPYC).", "Together these used 27 vCPU-minutes."]}}